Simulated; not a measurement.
{"formula": "MgIn6WO12", "space_group": "P-1", "property": "magnetic ordering temperature, exchange couplings and magnons", "method": {"name": "r²SCAN+U (U = 3 eV on W) fit to collinear orders' energies, with a classical Monte Carlo", "program": "The DFT code and UppASD 6.0.2", "known_error": "On oxides and fluorides with a U it was mostly too low, and came within a quarter of the measured ordering temperature for 7 of 9 in our first test but only 1 of 11 in a second, where it gave 0.1 to 2 times the measured one, and it was far too high for a ferromagnetic iodide."}, "notes": ["The couplings are from the energies of collinear orders, with the relaxed crystal held. 17 runs were made, in cells of up to 80 atoms. The k-meshes have 20 to 40 points.", "The magnons are from linear spin-wave theory without anisotropy.", "The Curie–Weiss temperature is much rougher than an ordering temperature, and can have the wrong sign where couplings compete.", "A coupling's neighbours are the number of such pairs that an atom of its first site has, on average.", "With the same couplings, quantum spins S would have mean-field and Curie–Weiss temperatures (S + 1)/S times as large as these classical ones.", "With a U the couplings and magnons may still be too strong. Classical spins order too low, which can hide that in the temperature.", "The values leave out spin–orbit coupling.", "The remaining notes are on the crystal's structure and ground state.", "The crystal's structure is within 0.1 Å of space group R-3.", "The gap in r²SCAN+U may be too narrow, but a U on Mo or W can also open a gap in a crystal that is really a metal.", "The magnetic orders were compared without spin–orbit coupling, which is strong on W, and can change which is lowest.", "r²SCAN+U can choose the wrong magnetic order, or give one to a crystal that really has none.", "With a U, an order of the d orbitals can distort a crystal far more than it really does."], "caution": "The crystal's structure or ground state is in some doubt; see the notes after the results.", "structure": {"cell": {"a": 6.303, "b": 6.316, "c": 6.351, "alpha": 92.33, "beta": 91.85, "gamma": 91.74}, "sites": [["Mg", "1a", 0, 0, 0], ["In", "2i", 0.0569, 0.7613, 0.574], ["In", "2i", 0.2414, 0.4252, 0.9444], ["In", "2i", 0.4253, 0.9418, 0.2377], ["W", "1h", 0.5, 0.5, 0.5], ["O", "2i", 0.0433, 0.6879, 0.8964], ["O", "2i", 0.0967, 0.9524, 0.3101], ["O", "2i", 0.1993, 0.4241, 0.5811], ["O", "2i", 0.3079, 0.0959, 0.9568], ["O", "2i", 0.424, 0.8046, 0.5679], ["O", "2i", 0.4302, 0.5866, 0.1918]], "relaxed_in": "r²SCAN+U (U = 3 eV on W)", "starting_structure": "a calculated one from the Materials Project"}, "values": {"neel_temperature_K": 5.2, "mean_field_temperature_K": 7.7, "curie_weiss_temperature_K": -5.5, "model_keeps_the_order": true, "magnon_bandwidth_meV": 2.8, "fastest_magnon_speed_km_per_s": 1.2, "slowest_magnon_speed_km_per_s": 0.58, "mean_spins_with_what_they_induce_μB": {"W": 2.0}, "chief_couplings": [{"pair": "W–W", "distance_Å": 6.31, "neighbours": 2, "spins": "opposed", "J_meV": -0.45}, {"pair": "W–W", "distance_Å": 6.31, "neighbours": 2, "spins": "parallel", "J_meV": 0.29}, {"pair": "W–W", "distance_Å": 6.35, "neighbours": 2, "spins": "opposed", "J_meV": -0.27}, {"pair": "W–W", "distance_Å": 8.79, "neighbours": 2, "spins": "opposed", "J_meV": -0.06}, {"pair": "W–W", "distance_Å": 8.8, "neighbours": 2, "spins": "opposed", "J_meV": -0.06}, {"pair": "W–W", "distance_Å": 9.14, "neighbours": 2, "spins": "parallel", "J_meV": -0.15}]}, "ground_state": {"method": "r²SCAN+U", "program": "dft", "energy_above_hull_meV_per_atom": 57, "magnetic_order": "antiferromagnetic"}, "notes_on_the_results": {"notes": ["They are fitted to E = −Σ J e·e over pairs of unit vectors, so a positive J favours parallel spins. There are 7 couplings, out to 9.1 Å, which take in those of longer bonds. Of the couplings, 1 is too small to tell from none, and taken as none. The fit has no separate term for 2 bonds within that reach, the shortest at 9.06 Å, so their couplings are either missing or taken in by others. The fit misses the energies by 0.02 meV per spin, where those energies span 2.0 meV per spin.", "All of one atom's couplings add up to: W +1.98 meV. In such a sum each counts as positive where it favours this order. In the model, parallel spins lie 1.7 meV per spin above this order, with the structure held.", "In the model this order is stable against every small turn, so no spiral, canting or other order lies lower.", "The remaining notes are on the crystal's structure and ground state.", "The crystal's relaxation began in space group R-3 with 20 atoms in the primitive cell, and didn't keep that symmetry.", "Learned potentials relaxed some other structures of this formula and put them higher, and DFT didn't calculate them, so one may still be lower.", "The lowest calculated mixture of competing phases rests on the fitted energy of W, with which that metal's compounds are usually off by 0.1 eV for each of its atoms, and seldom by over 0.3. Alloys and other metal-rich compounds of W are left out in r²SCAN+U, and one of them might lower the mixture."]}, "run_times": {"this_property": ["r²SCAN+U single point, 17 runs (spin-polarised): from 37 s (40 atoms, 40 k-points) to 2.8 min (80 atoms, 20 k-points) on 16 vCPUs (Intel Xeon), summing to 29 min.", "UppASD, classical Heisenberg Monte Carlo temperature scan with the model's ground state and spin waves (2 spins and 12 couplings per cell, supercells of some thousands of spins): 14 s on 16 vCPUs (Intel Xeon).", "Together these used 7.8 vCPU-hours."]}}